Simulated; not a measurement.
{"series": "Fluorite oxides with 1 Sr on cation sites and 1 anion vacancy, in a cell of 32 formula units, as a (001) film at -2% strain", "what_changes": "the host", "about": "These values are gathered from the members' own records, and the series may have further members that aren't given here. A pair of members is compared in the methods that have both. The methods disagree on it if two put it in opposite orders, each by more than any stated margin, and it's otherwise too close to tell if one is within that margin. Signs are counted likewise. A percentage is null where the mean size is within the margin. Agreement between methods doesn't show that they're right.", "quantities": [{"quantity": "the monoclinic (P2₁/c) phase's energy over that of the polar phase in the film's named orientation, in meV per formula unit", "methods_and_checks": ["DFT, from structures that the learned potential PET-MAD proposed. Each semilocal functional has its own relaxations, and any other method is a single point on those of r²SCAN+rVV10. A film is a bulk cell, strained from its own composition's stress-free polar phase. This phase takes its lowest orientation on that plane in r²SCAN+rVV10, while the polar one that it's set against isn't turned. The other methods mostly keep that orientation, which needn't be their lowest. The nearest checks against measurements follow, for r²SCAN+rVV10. The tetragonal phase's energy over the monoclinic's at 0 K, against the heats of that change in hot HfO2 and ZrO2: 28% too high on 2 values (mark 30%); the change is 98% off. This missed our marks. Whether the dopants with which one lab found a high remanent polarisation (Y, La, Sr, Ba, Nd, Sm and Er) favour polar over monoclinic HfO2, at 6.25%, more than those with a low one (Al, Ga, In, Mg, Co and Ni): 42 of 42 pairs go the right way. This met our marks. The order within either group wasn't tested. Which way HfO2's phases move with more Y, Sr, Ba, Mg or Ce, against experiment: 5 of 6 go the right way. This met our marks. The wrong one is Mg's."], "members": [{"member": "Hf0.5Zr0.5O2", "r²SCAN+rVV10": -15.4, "r²SCAN": -30.3, "PBEsol": -30.1, "LDA": -17.2, "HSE06": -37.1}, {"member": "HfO2", "r²SCAN+rVV10": -21.3, "r²SCAN": -36.7, "PBEsol": -35.6, "LDA": -24.1, "HSE06": -41.2}, {"member": "ZrO2", "r²SCAN+rVV10": -12.8, "r²SCAN": -27.1, "PBEsol": -27.6, "LDA": -13.7, "HSE06": -35.1}], "agreement": {"margin": 2.0, "all methods": {"on_each_member's_sign": {"agree": 3, "disagree": 0}, "on_each_pair's_order": {"agree": 2, "disagree": 0, "too_close_to_tell": 1}}, "r²SCAN against r²SCAN+rVV10": {"on_each_member's_sign": {"agree": 3, "disagree": 0}, "on_each_pair's_order": {"agree": 3, "disagree": 0}, "mean_difference": -14.9, "mean_absolute_difference_as_percent_of_the_mean_size": 90.1, "mean_absolute_difference_in_changes_between_members_as_percent_of_their_mean_size": 12.9}, "PBEsol against r²SCAN+rVV10": {"on_each_member's_sign": {"agree": 3, "disagree": 0}, "on_each_pair's_order": {"agree": 3, "disagree": 0}, "mean_difference": -14.6, "mean_absolute_difference_as_percent_of_the_mean_size": 88.5, "mean_absolute_difference_in_changes_between_members_as_percent_of_their_mean_size": 5.9}, "LDA against r²SCAN+rVV10": {"on_each_member's_sign": {"agree": 3, "disagree": 0}, "on_each_pair's_order": {"agree": 3, "disagree": 0}, "mean_difference": -1.83, "mean_absolute_difference_as_percent_of_the_mean_size": 11.1, "mean_absolute_difference_in_changes_between_members_as_percent_of_their_mean_size": 22.4}, "HSE06 against r²SCAN+rVV10": {"on_each_member's_sign": {"agree": 3, "disagree": 0}, "on_each_pair's_order": {"agree": 2, "disagree": 0, "too_close_to_tell": 1}, "mean_difference": -21.3, "mean_absolute_difference_as_percent_of_the_mean_size": 129.1, "mean_absolute_difference_in_changes_between_members_as_percent_of_their_mean_size": 28.2}}}, {"quantity": "the tetragonal (P4₂/nmc) phase's energy over that of the polar phase in the film's named orientation, in meV per formula unit", "methods_and_checks": ["DFT, from structures that the learned potential PET-MAD proposed. Each semilocal functional has its own relaxations, and any other method is a single point on those of r²SCAN+rVV10. A film is a bulk cell, strained from its own composition's stress-free polar phase. This phase takes its lowest orientation on that plane in r²SCAN+rVV10, while the polar one that it's set against isn't turned. The other methods mostly keep that orientation, which needn't be their lowest. The nearest checks against measurements follow, for r²SCAN+rVV10. The tetragonal phase's energy over the monoclinic's at 0 K, against the heats of that change in hot HfO2 and ZrO2: 28% too high on 2 values (mark 30%); the change is 98% off. This missed our marks. Whether the dopants with which one lab found a high remanent polarisation (Y, La, Sr, Ba, Nd, Sm and Er) favour polar over monoclinic HfO2, at 6.25%, more than those with a low one (Al, Ga, In, Mg, Co and Ni): 42 of 42 pairs go the right way. This met our marks. The order within either group wasn't tested. Which way HfO2's phases move with more Y, Sr, Ba, Mg or Ce, against experiment: 5 of 6 go the right way. This met our marks. The wrong one is Mg's."], "members": [{"member": "Hf0.5Zr0.5O2", "note": "Its own record lists a doubt. Of the Hf and Zr that could have eight bonds in the tetragonal cell, fewer keep them in r²SCAN (48%) than in r²SCAN+rVV10 (85%). So that cell has distorted there, and part of the difference between the functionals is one of structure.", "r²SCAN+rVV10": 34.4, "PBEsol": 30.9, "LDA": 19.2, "HSE06": 30.6}, {"member": "HfO2", "note": "Its own record lists a doubt. The cell that is listed as tetragonal is so only on average. It has distorted with the cell's own period, and only 33% of the Hf and Zr that could have eight bonds keep them. An undistorted tetragonal phase would lie higher.", "r²SCAN+rVV10": 49.1, "r²SCAN": 48.6, "PBEsol": 42.4, "LDA": 38.2, "HSE06": 41.4}, {"member": "ZrO2", "r²SCAN+rVV10": 14.0, "r²SCAN": 18.1, "PBEsol": 12.0, "LDA": -5.8, "HSE06": 18.6}]}, {"quantity": "the best-oriented polar phase's energy over that of the polar phase in the film's named orientation, in meV per formula unit", "methods_and_checks": ["DFT, from structures that the learned potential PET-MAD proposed. Each semilocal functional has its own relaxations, and any other method is a single point on those of r²SCAN+rVV10. A film is a bulk cell, strained from its own composition's stress-free polar phase. This phase takes its lowest orientation on that plane in r²SCAN+rVV10, while the polar one that it's set against isn't turned. The other methods mostly keep that orientation, which needn't be their lowest. The nearest checks against measurements follow, for r²SCAN+rVV10. The tetragonal phase's energy over the monoclinic's at 0 K, against the heats of that change in hot HfO2 and ZrO2: 28% too high on 2 values (mark 30%); the change is 98% off. This missed our marks. Whether the dopants with which one lab found a high remanent polarisation (Y, La, Sr, Ba, Nd, Sm and Er) favour polar over monoclinic HfO2, at 6.25%, more than those with a low one (Al, Ga, In, Mg, Co and Ni): 42 of 42 pairs go the right way. This met our marks. The order within either group wasn't tested. Which way HfO2's phases move with more Y, Sr, Ba, Mg or Ce, against experiment: 5 of 6 go the right way. This met our marks. The wrong one is Mg's."], "members": [{"member": "Hf0.5Zr0.5O2", "r²SCAN+rVV10": -23.9, "r²SCAN": -22.9, "PBEsol": -23.2, "LDA": -24.5, "HSE06": -27.3}, {"member": "HfO2", "r²SCAN+rVV10": -24.3, "r²SCAN": -23.3, "PBEsol": -23.3, "LDA": -24.5, "HSE06": -34.3}, {"member": "ZrO2", "r²SCAN+rVV10": -23.6, "r²SCAN": -22.5, "PBEsol": -22.8, "LDA": -24.4, "HSE06": -21.0}], "agreement": {"margin": 2.0, "all methods": {"on_each_member's_sign": {"agree": 3, "disagree": 0}, "on_each_pair's_order": {"agree": 0, "disagree": 0, "too_close_to_tell": 3}}, "r²SCAN against r²SCAN+rVV10": {"on_each_member's_sign": {"agree": 3, "disagree": 0}, "on_each_pair's_order": {"agree": 0, "disagree": 0, "too_close_to_tell": 3}, "mean_difference": 1.03, "mean_absolute_difference_as_percent_of_the_mean_size": 4.3, "mean_absolute_difference_in_changes_between_members_as_percent_of_their_mean_size": null}, "PBEsol against r²SCAN+rVV10": {"on_each_member's_sign": {"agree": 3, "disagree": 0}, "on_each_pair's_order": {"agree": 0, "disagree": 0, "too_close_to_tell": 3}, "mean_difference": 0.833, "mean_absolute_difference_as_percent_of_the_mean_size": 3.5, "mean_absolute_difference_in_changes_between_members_as_percent_of_their_mean_size": null}, "LDA against r²SCAN+rVV10": {"on_each_member's_sign": {"agree": 3, "disagree": 0}, "on_each_pair's_order": {"agree": 0, "disagree": 0, "too_close_to_tell": 3}, "mean_difference": -0.533, "mean_absolute_difference_as_percent_of_the_mean_size": 2.2, "mean_absolute_difference_in_changes_between_members_as_percent_of_their_mean_size": null}, "HSE06 against r²SCAN+rVV10": {"on_each_member's_sign": {"agree": 3, "disagree": 0}, "on_each_pair's_order": {"agree": 0, "disagree": 0, "too_close_to_tell": 3}, "mean_difference": -3.6, "mean_absolute_difference_as_percent_of_the_mean_size": 22.3, "mean_absolute_difference_in_changes_between_members_as_percent_of_their_mean_size": null}}}, {"quantity": "the polar phase's gap, in eV", "methods_and_checks": ["DFT, from structures that the learned potential PET-MAD proposed. Each semilocal functional has its own relaxations, and any other method is a single point on those of r²SCAN+rVV10. A film is a bulk cell, strained from its own composition's stress-free polar phase. The gap counts a defect's level. The nearest checks against measurements follow. The HSE06 gap, against a film of Hf0.5Zr0.5O2: 6% too high on 1 value (mark 10%). This met our marks."], "members": [{"member": "Hf0.5Zr0.5O2", "r²SCAN+rVV10": 4.17, "r²SCAN": 4.2, "PBEsol": 3.68, "LDA": 3.65, "HSE06": 5.28}, {"member": "HfO2", "r²SCAN+rVV10": 4.26, "r²SCAN": 4.31, "PBEsol": 3.76, "LDA": 3.71, "HSE06": 5.38}, {"member": "ZrO2", "r²SCAN+rVV10": 4.06, "r²SCAN": 4.09, "PBEsol": 3.58, "LDA": 3.57, "HSE06": 5.17}], "agreement": {"margin": 0.03, "all methods": {"on_each_member's_sign": {"agree": 3, "disagree": 0}, "on_each_pair's_order": {"agree": 3, "disagree": 0}}, "r²SCAN against r²SCAN+rVV10": {"on_each_member's_sign": {"agree": 3, "disagree": 0}, "on_each_pair's_order": {"agree": 3, "disagree": 0}, "mean_difference": 0.0367, "mean_absolute_difference_as_percent_of_the_mean_size": 0.9, "mean_absolute_difference_in_changes_between_members_as_percent_of_their_mean_size": 10.0}, "PBEsol against r²SCAN+rVV10": {"on_each_member's_sign": {"agree": 3, "disagree": 0}, "on_each_pair's_order": {"agree": 3, "disagree": 0}, "mean_difference": -0.49, "mean_absolute_difference_as_percent_of_the_mean_size": 11.8, "mean_absolute_difference_in_changes_between_members_as_percent_of_their_mean_size": 10.0}, "LDA against r²SCAN+rVV10": {"on_each_member's_sign": {"agree": 3, "disagree": 0}, "on_each_pair's_order": {"agree": 3, "disagree": 0}, "mean_difference": -0.52, "mean_absolute_difference_as_percent_of_the_mean_size": 12.5, "mean_absolute_difference_in_changes_between_members_as_percent_of_their_mean_size": 30.0}, "HSE06 against r²SCAN+rVV10": {"on_each_member's_sign": {"agree": 3, "disagree": 0}, "on_each_pair's_order": {"agree": 3, "disagree": 0}, "mean_difference": 1.11, "mean_absolute_difference_as_percent_of_the_mean_size": 26.7, "mean_absolute_difference_in_changes_between_members_as_percent_of_their_mean_size": 5.0}}}, {"quantity": "the barrier to uniform reversal by the tetragonal structure, in meV per formula unit", "methods_and_checks": ["DFT, from structures that the learned potential PET-MAD proposed. Each semilocal functional has its own relaxations, and any other method is a single point on those of r²SCAN+rVV10. A film is a bulk cell, strained from its own composition's stress-free polar phase. A barrier is its top over the starting state, so it leaves out the larger climb from any lower structure on the way. Barriers have no measured values. The nearest checks against measurements follow, for r²SCAN+rVV10. The steepest slope of a uniform reversal's energy against its polarisation, on the route where it's least, against the coercive fields along c of (111) HfO2 films with Ce, Y or Zr: 7.7 times as large on 5 values (mark 50%). This missed our marks. Films switch by nuclei and moving walls."], "members": [{"member": "Hf0.5Zr0.5O2", "r²SCAN+rVV10": 57.2, "r²SCAN": 57.6, "PBEsol": 52.0, "LDA": 45.4, "HSE06": 51.5}, {"member": "HfO2", "r²SCAN+rVV10": 80.1, "r²SCAN": 87.2, "PBEsol": 72.4, "LDA": 68.7, "HSE06": 72.4}, {"member": "ZrO2", "note": "Its own record lists a doubt. In LDA, the reversed state of the route by the tetragonal structure relaxed to a structure nearer to the tetragonal phase.", "r²SCAN+rVV10": 40.7, "r²SCAN": 40.3, "PBEsol": 36.7, "HSE06": 36.0}], "agreement": {"margin": 2.0, "all methods": {"on_each_member's_sign": {"agree": 3, "disagree": 0}, "on_each_pair's_order": {"agree": 3, "disagree": 0}}, "r²SCAN against r²SCAN+rVV10": {"on_each_member's_sign": {"agree": 3, "disagree": 0}, "on_each_pair's_order": {"agree": 3, "disagree": 0}, "mean_difference": 2.37, "mean_absolute_difference_as_percent_of_the_mean_size": 4.4, "mean_absolute_difference_in_changes_between_members_as_percent_of_their_mean_size": 19.0}, "PBEsol against r²SCAN+rVV10": {"on_each_member's_sign": {"agree": 3, "disagree": 0}, "on_each_pair's_order": {"agree": 3, "disagree": 0}, "mean_difference": -5.63, "mean_absolute_difference_as_percent_of_the_mean_size": 9.5, "mean_absolute_difference_in_changes_between_members_as_percent_of_their_mean_size": 9.4}, "HSE06 against r²SCAN+rVV10": {"on_each_member's_sign": {"agree": 3, "disagree": 0}, "on_each_pair's_order": {"agree": 3, "disagree": 0}, "mean_difference": -6.03, "mean_absolute_difference_as_percent_of_the_mean_size": 10.2, "mean_absolute_difference_in_changes_between_members_as_percent_of_their_mean_size": 7.6}, "LDA against r²SCAN+rVV10": {"on_each_member's_sign": {"agree": 2, "disagree": 0}, "on_each_pair's_order": {"agree": 1, "disagree": 0}, "mean_difference": -11.6, "mean_absolute_difference_as_percent_of_the_mean_size": 16.9, "mean_absolute_difference_in_changes_between_members_as_percent_of_their_mean_size": 1.7}}}, {"quantity": "the barrier to uniform reversal across the cation planes, in meV per formula unit", "methods_and_checks": ["DFT, from structures that the learned potential PET-MAD proposed. Each semilocal functional has its own relaxations, and any other method is a single point on those of r²SCAN+rVV10. A film is a bulk cell, strained from its own composition's stress-free polar phase. A barrier is its top over the starting state, so it leaves out the larger climb from any lower structure on the way. Barriers have no measured values. The nearest checks against measurements follow, for r²SCAN+rVV10. The steepest slope of a uniform reversal's energy against its polarisation, on the route where it's least, against the coercive fields along c of (111) HfO2 films with Ce, Y or Zr: 7.7 times as large on 5 values (mark 50%). This missed our marks. Films switch by nuclei and moving walls."], "members": [{"member": "Hf0.5Zr0.5O2", "r²SCAN+rVV10": 129.4, "r²SCAN": 139.2, "PBEsol": 128.5, "LDA": 128.0, "HSE06": 151.0}, {"member": "HfO2", "r²SCAN+rVV10": 142.6, "r²SCAN": 152.4, "PBEsol": 141.0, "LDA": 140.1, "HSE06": 160.3}, {"member": "ZrO2", "note": "Its own record lists a doubt. In LDA the band across the cation planes settled on another way than in r²SCAN+rVV10, so its top (116.9 meV per formula unit) isn't counted as this route's barrier.", "r²SCAN+rVV10": 115.2, "r²SCAN": 124.7, "PBEsol": 116.4, "HSE06": 140.8}], "agreement": {"margin": 2.0, "all methods": {"on_each_member's_sign": {"agree": 3, "disagree": 0}, "on_each_pair's_order": {"agree": 3, "disagree": 0}}, "r²SCAN against r²SCAN+rVV10": {"on_each_member's_sign": {"agree": 3, "disagree": 0}, "on_each_pair's_order": {"agree": 3, "disagree": 0}, "mean_difference": 9.7, "mean_absolute_difference_as_percent_of_the_mean_size": 7.5, "mean_absolute_difference_in_changes_between_members_as_percent_of_their_mean_size": 1.1}, "PBEsol against r²SCAN+rVV10": {"on_each_member's_sign": {"agree": 3, "disagree": 0}, "on_each_pair's_order": {"agree": 3, "disagree": 0}, "mean_difference": -0.433, "mean_absolute_difference_as_percent_of_the_mean_size": 1.0, "mean_absolute_difference_in_changes_between_members_as_percent_of_their_mean_size": 10.2}, "HSE06 against r²SCAN+rVV10": {"on_each_member's_sign": {"agree": 3, "disagree": 0}, "on_each_pair's_order": {"agree": 3, "disagree": 0}, "mean_difference": 21.6, "mean_absolute_difference_as_percent_of_the_mean_size": 16.8, "mean_absolute_difference_in_changes_between_members_as_percent_of_their_mean_size": 28.8}, "LDA against r²SCAN+rVV10": {"on_each_member's_sign": {"agree": 2, "disagree": 0}, "on_each_pair's_order": {"agree": 1, "disagree": 0}, "mean_difference": -1.95, "mean_absolute_difference_as_percent_of_the_mean_size": 1.4, "mean_absolute_difference_in_changes_between_members_as_percent_of_their_mean_size": 8.3}}}, {"quantity": "the barrier on the lowest free path found, in meV per formula unit", "methods_and_checks": ["DFT, from structures that the learned potential PET-MAD proposed. Each semilocal functional has its own relaxations, and any other method is a single point on those of r²SCAN+rVV10. A film is a bulk cell, strained from its own composition's stress-free polar phase. A barrier is its top over the starting state, so it leaves out the larger climb from any lower structure on the way. On a free path the rows of atoms needn't reverse in step, so its barrier depends on the cell's size. The main method is r²SCAN+rVV10. The other methods have only the saddle that is highest in the main one. Barriers have no measured values. The nearest checks against measurements follow, for r²SCAN+rVV10. The steepest slope of a uniform reversal's energy against its polarisation, on the route where it's least, against the coercive fields along c of (111) HfO2 films with Ce, Y or Zr: 7.7 times as large on 5 values (mark 50%). This missed our marks. Films switch by nuclei and moving walls."], "members": [{"member": "Hf0.5Zr0.5O2", "r²SCAN+rVV10": 29.1, "r²SCAN": 29.4, "PBEsol": 27.6, "LDA": 30.1, "HSE06": 31.3}, {"member": "HfO2", "note": "Its own record lists a doubt. In PET-MAD the free path passes through a structure 37 meV per formula unit below both polar states. The barrier that is given counts from the start, and the climb out of that structure is larger.", "r²SCAN+rVV10": 30.0, "r²SCAN": 30.3, "PBEsol": 28.5, "LDA": 30.5, "HSE06": 31.6}, {"member": "ZrO2", "note": "Its own record lists a doubt. In PET-MAD the free path passes through a structure 27 meV per formula unit below both polar states. The barrier that is given counts from the start, and the climb out of that structure is larger.", "r²SCAN+rVV10": 25.3, "r²SCAN": 25.9, "PBEsol": 24.4, "LDA": 26.9, "HSE06": 28.9}], "agreement": {"margin": 2.0, "all methods": {"on_each_member's_sign": {"agree": 3, "disagree": 0}, "on_each_pair's_order": {"agree": 2, "disagree": 0, "too_close_to_tell": 1}}, "r²SCAN against r²SCAN+rVV10": {"on_each_member's_sign": {"agree": 3, "disagree": 0}, "on_each_pair's_order": {"agree": 2, "disagree": 0, "too_close_to_tell": 1}, "mean_difference": 0.4, "mean_absolute_difference_as_percent_of_the_mean_size": 1.4, "mean_absolute_difference_in_changes_between_members_as_percent_of_their_mean_size": 6.4}, "PBEsol against r²SCAN+rVV10": {"on_each_member's_sign": {"agree": 3, "disagree": 0}, "on_each_pair's_order": {"agree": 2, "disagree": 0, "too_close_to_tell": 1}, "mean_difference": -1.3, "mean_absolute_difference_as_percent_of_the_mean_size": 4.6, "mean_absolute_difference_in_changes_between_members_as_percent_of_their_mean_size": 12.8}, "LDA against r²SCAN+rVV10": {"on_each_member's_sign": {"agree": 3, "disagree": 0}, "on_each_pair's_order": {"agree": 2, "disagree": 0, "too_close_to_tell": 1}, "mean_difference": 1.03, "mean_absolute_difference_as_percent_of_the_mean_size": 3.7, "mean_absolute_difference_in_changes_between_members_as_percent_of_their_mean_size": 23.4}, "HSE06 against r²SCAN+rVV10": {"on_each_member's_sign": {"agree": 3, "disagree": 0}, "on_each_pair's_order": {"agree": 2, "disagree": 0, "too_close_to_tell": 1}, "mean_difference": 2.47, "mean_absolute_difference_as_percent_of_the_mean_size": 8.8, "mean_absolute_difference_in_changes_between_members_as_percent_of_their_mean_size": 42.6}}}, {"quantity": "the polarisation that reverses by the tetragonal structure, in μC/cm²", "methods_and_checks": ["DFT, from structures that the learned potential PET-MAD proposed. Each semilocal functional has its own relaxations, and any other method is a single point on those of r²SCAN+rVV10. A film is a bulk cell, strained from its own composition's stress-free polar phase. The nearest checks against measurements follow, for r²SCAN+rVV10. The polarisation by the tetragonal route, against spontaneous ones inferred from Y-doped HfO2 films: 12% off on 3 values (mark 20%). This met our marks. That polarisation, against √3 times the remanent one of (111) HfO2 films with Ce, Y or Zr: 2.1 times as large on 5 values (mark 20%); the changes are 46% off; 2 of 2 go the right way. This missed our marks. A remanent value counts only the part of a film that is polar and switches."], "members": [{"member": "Hf0.5Zr0.5O2", "r²SCAN+rVV10": 53.4, "r²SCAN": 52.6, "PBEsol": 53.8, "LDA": 53.9}, {"member": "HfO2", "r²SCAN+rVV10": 55.0, "r²SCAN": 53.5, "PBEsol": 55.1, "LDA": 56.6}, {"member": "ZrO2", "note": "Its own record lists a doubt. In LDA, the reversed state of the route by the tetragonal structure relaxed to a structure nearer to the tetragonal phase.", "r²SCAN+rVV10": 52.7, "r²SCAN": 51.7, "PBEsol": 53.1}], "agreement": {"margin": 0.3, "all methods": {"on_each_member's_sign": {"agree": 3, "disagree": 0}, "on_each_pair's_order": {"agree": 3, "disagree": 0}}, "r²SCAN against r²SCAN+rVV10": {"on_each_member's_sign": {"agree": 3, "disagree": 0}, "on_each_pair's_order": {"agree": 3, "disagree": 0}, "mean_difference": -1.1, "mean_absolute_difference_as_percent_of_the_mean_size": 2.0, "mean_absolute_difference_in_changes_between_members_as_percent_of_their_mean_size": 30.4}, "PBEsol against r²SCAN+rVV10": {"on_each_member's_sign": {"agree": 3, "disagree": 0}, "on_each_pair's_order": {"agree": 3, "disagree": 0}, "mean_difference": 0.3, "mean_absolute_difference_as_percent_of_the_mean_size": 0.6, "mean_absolute_difference_in_changes_between_members_as_percent_of_their_mean_size": 13.0}, "LDA against r²SCAN+rVV10": {"on_each_member's_sign": {"agree": 2, "disagree": 0}, "on_each_pair's_order": {"agree": 1, "disagree": 0}, "mean_difference": 1.05, "mean_absolute_difference_as_percent_of_the_mean_size": 1.9, "mean_absolute_difference_in_changes_between_members_as_percent_of_their_mean_size": 68.8}}}, {"quantity": "the polarisation that reverses across the cation planes, in μC/cm²", "methods_and_checks": ["DFT, from structures that the learned potential PET-MAD proposed. Each semilocal functional has its own relaxations, and any other method is a single point on those of r²SCAN+rVV10. A film is a bulk cell, strained from its own composition's stress-free polar phase. The nearest checks against measurements follow, for r²SCAN+rVV10. The polarisation by the tetragonal route, against spontaneous ones inferred from Y-doped HfO2 films: 12% off on 3 values (mark 20%). This met our marks. That polarisation, against √3 times the remanent one of (111) HfO2 films with Ce, Y or Zr: 2.1 times as large on 5 values (mark 20%); the changes are 46% off; 2 of 2 go the right way. This missed our marks. A remanent value counts only the part of a film that is polar and switches."], "members": [{"member": "Hf0.5Zr0.5O2", "r²SCAN+rVV10": 63.6, "r²SCAN": 64.6, "PBEsol": 63.9, "LDA": 64.7}, {"member": "HfO2", "r²SCAN+rVV10": 64.4, "r²SCAN": 65.5, "PBEsol": 64.7, "LDA": 65.0}, {"member": "ZrO2", "r²SCAN+rVV10": 62.6, "r²SCAN": 63.5, "PBEsol": 63.1, "LDA": 64.2}], "agreement": {"margin": 0.3, "all methods": {"on_each_member's_sign": {"agree": 3, "disagree": 0}, "on_each_pair's_order": {"agree": 2, "disagree": 0, "too_close_to_tell": 1}}, "r²SCAN against r²SCAN+rVV10": {"on_each_member's_sign": {"agree": 3, "disagree": 0}, "on_each_pair's_order": {"agree": 3, "disagree": 0}, "mean_difference": 1.0, "mean_absolute_difference_as_percent_of_the_mean_size": 1.6, "mean_absolute_difference_in_changes_between_members_as_percent_of_their_mean_size": 11.1}, "PBEsol against r²SCAN+rVV10": {"on_each_member's_sign": {"agree": 3, "disagree": 0}, "on_each_pair's_order": {"agree": 3, "disagree": 0}, "mean_difference": 0.367, "mean_absolute_difference_as_percent_of_the_mean_size": 0.6, "mean_absolute_difference_in_changes_between_members_as_percent_of_their_mean_size": 11.1}, "LDA against r²SCAN+rVV10": {"on_each_member's_sign": {"agree": 3, "disagree": 0}, "on_each_pair's_order": {"agree": 2, "disagree": 0, "too_close_to_tell": 1}, "mean_difference": 1.1, "mean_absolute_difference_as_percent_of_the_mean_size": 1.7, "mean_absolute_difference_in_changes_between_members_as_percent_of_their_mean_size": 55.6}}}]}